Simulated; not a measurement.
{"formula": "Y6GaTe3Se2", "space_group": "C2/m", "property": "plasma frequency and Fermi velocity", "method": {"name": "r²SCAN+rVV10", "program": "The DFT code and BoltzTraP2 26.3.1", "known_error": "In our tests on 28 metals, its plasma frequencies missed the measured ones by 13% in the median and were mostly too high, most of all in the magnets Fe and FeSn, at 1.7 and 2.6 times the measured."}, "notes": ["BoltzTraP2 interpolated the bands from 553 irreducible k-points. The sums over the Fermi surface are at 300 K, without spin–orbit coupling. The plasma frequency is Drude's, unscreened. All electrons are taken to have one mean free path λ, which isn't calculated. Correlations that make electrons heavier are left out."], "structure": {"cell": {"a": 7.266, "b": 12.574, "c": 7.432, "beta": 108.93}, "sites": [["Y", "4i", 0.2488, 0, 0.7771], ["Y", "8j", 0.2353, 0.1619, 0.2208], ["Ga", "2a", 0, 0, 0], ["Te", "2d", 0, 0.5, 0.5], ["Te", "4h", 0, 0.1701, 0.5], ["Se", "4g", 0, 0.3341, 0]], "relaxed_in": "r²SCAN+rVV10", "starting_structure": "a calculated one from the Alexandria database"}, "values": {"plasma_frequency_eV": 3.67, "rms_fermi_velocity_1e5_m_per_s": 5.96, "resistivity_times_mean_free_path_1e-16_ohm_m2": 22.5, "lowest_plasma_frequency_eV": 2.89, "highest_plasma_frequency_eV": 4.02, "resistivity_times_mean_free_path_along_best_axis_1e-16_ohm_m2": 18.4, "resistivity_times_mean_free_path_along_worst_axis_1e-16_ohm_m2": 35.8}, "ground_state": {"method": "r²SCAN+rVV10", "program": "dft", "energy_above_hull_meV_per_atom": 0, "magnetic_order": "none"}, "notes_on_the_results": {"notes": ["The plasma frequency is 4.02 eV along b, 3.98 along a and 2.89 normal to the ab plane, with a root mean square of 3.67. On their own k-mesh, these sums have 0.39 states per eV and atom at the Fermi level.", "The resistivity times λ is 18.4 × 10⁻¹⁶ Ω m² along b, 19.5 at 2° from a and 35.8 at 2° from the normal to the ab plane, with a harmonic mean of 22.5."]}, "run_times": {"this_property": ["r²SCAN+rVV10 single point with band energies, 5 runs (12 atoms, 160 k-points): from 18 s (bands at 77 k-points) to 40 s (bands at 553 k-points) on 16 vCPUs, summing to 2.4 min.", "BoltzTraP2, band interpolation and Boltzmann transport, 3 runs (12 atoms, 5 bands): from 5 s (77 irreducible k-points) to 5 s (553 irreducible k-points) on 4 vCPUs (AMD EPYC), summing to 15 s.", "Together these used 39 vCPU-minutes."]}}